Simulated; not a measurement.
{"material": "amorphous P₁₅Se₅₅Te₃₀", "family": "selector and phase-change alloys", "design": {"base": "Se", "second": "P", "second_percent": 15, "third": "Te", "third_percent": 30, "fourth": null, "fourth_percent": 0}, "nominal_atomic_percent": {"P": 15.0, "Se": 55.0, "Te": 30.0}, "method": "One cell of this glass, which learned potentials quenched from the melt and DFT then relaxed. One cell's values scatter about the glass's. The melts were cooled under a load, which was chosen to bring six trial glasses near their measured densities. So fast a quench leaves more disorder than a real glass has, and the composition may really crystallise or unmix. VASP then calculated the cells in r²SCAN+rVV10 at one k-point, without spin. A cell counts as relaxed if no force is over 0.15 eV/Å. A learned potential proposes how the ions follow a strain or a field, and directions in which it slides are pinned. That can leave one cell's modulus a fifth too high. The moduli are Voigt's averages, an upper bound. Neighbours are counted within 0.4 Å of the sum of their covalent radii but not across four-membered rings, and their means are over the atoms. The mean bond length averages each kind of bond's median. The formation energy is from the elements' crystals and molecules, whose runs had their own cutoff and k-meshes, with no correction. The electrons' responses are plain r²SCAN's. The spectrum is of independent electrons on a finer mesh, with the empty bands raised by HSE06's shift. Tauc's line is fitted where α is 100,000 to 400,000 per cm. The index is at 1550 nm, from that spectrum alone. The index leaves out the defects' absorption, below the Tauc gap or under 0.25 eV in r²SCAN. A nearly gapless cell's index can be a fifth from the others'.", "check_against_measurements": {"summary": "Against measurements on chalcogenide films and glasses, this method's mean error, and its root-mean-square error in a change, were: density 3% low and 4% (32 cases, and 1 with no value); Young's modulus 14% low and 20% (32 cases); index 7% high and 11% (18 cases); dielectric constant κ 4% high and 24% (8 cases, and 2 with no value); Tauc gap 22% low and 29% (27 cases). Over amorphous materials of all sorts, they were 1% high and 2% for 50 bond lengths, and 1% high and 13% for 53 coordination numbers. Between like materials the Tauc gap did no better than predicting no change. There were too few cases to judge dielectric constant κ. No formation energy or thermal conductivity was compared.", "properties": {"density": {"bar": "met", "least_change_taken_as_resolved": "10%"}, "Young's modulus": {"bar": "missed, with an error in a change of 20%, against a bar of 13% and 44% for predicting no change", "least_change_taken_as_resolved": "22%"}, "refractive index": {"bar": "missed, with an error in a change of 11%, against a bar of 3.5% and 22% for predicting no change", "least_change_taken_as_resolved": "13%"}, "mean bond length": {"bar": "missed, with an error in a change of 2.7% among films, against a bar of 2% and 22% for predicting no change", "least_change_taken_as_resolved": "4%"}, "mean coordination number": {"bar": "missed, with an error in a change of 13% (15% among films), against a bar of 10% and 69% for predicting no change", "least_change_taken_as_resolved": "17%"}}, "failed": {"Tauc gap, between like materials": "an error in a change of 29%, against a bar of 9% and 24% for predicting no change"}}, "atoms_in_the_cell": {"P": 14, "Se": 53, "Te": 29}, "density_g_per_cm3": 4.609, "youngs_modulus_gpa": 15.353, "mean_coordination": 2.333, "mean_bond_length_angstrom": 2.489, "formation_energy_ev_per_atom": 0.067, "refractive_index": 3.431, "tauc_gap_ev": 1.018, "bulk_modulus_gpa": 14.986, "shear_modulus_gpa": 5.775, "hse06_gap_between_levels_at_gamma_ev": 0.49, "failures": ["It gave no response to a field. Its gap in r²SCAN is under 0.25 eV, which is too narrow for a finite field."], "structure_from_the_learned_potential": {"cubic_cell_side_angstrom": 14.395, "positions_angstrom": {"P": [[13.706, 1.733, 11.395], [7.29, 9.096, 7.25], [3.716, 3.439, 3.621], [6.875, 12.014, 7.755], [4.981, 7.755, 13.682], [11.136, 13.854, 12.145], [12.744, 9.3, 0.895], [1.967, 3.296, 0.855], [14.142, 0.508, 2.171], [8.625, 7.814, 6.034], [13.294, 12.414, 0.184], [12.596, 5.847, 2.287], [7.87, 12.881, 2.336], [9.083, 3.409, 13.216]], "Se": [[11.874, 3.27, 4.483], [5.338, 8.03, 7.478], [1.809, 7.107, 5.726], [5.905, 13.918, 1.901], [8.952, 13.121, 0.339], [3.275, 8.612, 0.376], [8.882, 12.954, 7.197], [6.593, 7.455, 0.775], [11.016, 9.733, 13.975], [7.343, 2.448, 6.528], [8.369, 9.109, 9.26], [2.364, 13.244, 11.998], [12.88, 12.387, 12.287], [10.917, 6.933, 3.177], [2.111, 5.388, 1.009], [12.043, 0.246, 2.336], [0.146, 10.461, 0.136], [1.086, 7.629, 11.436], [11.958, 1.478, 12.862], [3.833, 1.679, 5.068], [3.008, 5.387, 9.294], [12.276, 9.882, 2.993], [0.012, 13.883, 7.03], [0.413, 3.545, 12.262], [0.633, 13.876, 0.297], [10.374, 9.021, 5.909], [7.91, 5.304, 12.696], [5.808, 9.029, 12.05], [14.334, 9.766, 6.945], [9.056, 14.017, 3.775], [14.312, 2.737, 1.622], [5.883, 4.232, 3.379], [11.306, 13.885, 9.845], [7.297, 7.73, 4.193], [2.245, 2.403, 13.179], [13.829, 9.258, 11.424], [11.434, 4.309, 1.064], [12.04, 8.493, 10.112], [0.575, 3.414, 7.044], [12.487, 3.09, 9.968], [1.01, 0.07, 3.892], [3.623, 2.072, 1.786], [7.676, 10.825, 3.088], [13.677, 7.276, 0.669], [14.062, 4.507, 8.935], [8.782, 5.596, 6.549], [8.024, 1.792, 12.009], [7.149, 11.071, 9.822], [8.278, 2.783, 0.848], [1.751, 10.242, 3.315], [4.189, 5.881, 12.696], [5.751, 13.757, 8.691], [6.508, 4.387, 9.385]], "Te": [[12.077, 13.923, 6.049], [5.592, 2.191, 12.797], [4.803, 3.106, 6.942], [2.349, 0.363, 9.96], [5.656, 6.027, 5.405], [4.653, 2.313, 10.207], [5.186, 6.406, 10.227], [9.197, 4.978, 2.13], [8.973, 0.345, 9.018], [5.387, 9.855, 1.813], [1.676, 7.535, 8.852], [14.244, 12.573, 9.258], [7.778, 11.274, 13.42], [11.527, 6.366, 11.782], [5.19, 11.933, 5.369], [3.749, 10.98, 11.662], [5.427, 12.753, 12.899], [14.046, 11.797, 3.564], [12.347, 10.769, 8.144], [3.979, 12.332, 2.745], [3.53, 13.064, 7.476], [9.356, 5.403, 10.238], [7.489, 2.009, 4.038], [14.149, 4.515, 4.873], [9.605, 7.452, 13.543], [13.621, 7.401, 5.875], [11.194, 2.122, 6.614], [3.037, 9.465, 5.417], [11.01, 5.543, 7.769]]}}, "structure_relaxed_by_dft": {"cubic_cell_side_angstrom": 14.419, "positions_angstrom": {"P": [[13.749, 1.624, 11.43], [7.335, 9.163, 7.217], [3.832, 3.38, 3.515], [6.706, 11.87, 8.275], [4.818, 7.817, 13.709], [11.071, 13.852, 12.171], [12.819, 9.343, 1.049], [1.991, 3.283, 0.812], [14.224, 0.543, 2.124], [8.667, 7.897, 6.007], [13.264, 12.475, 0.177], [12.873, 5.882, 2.292], [7.927, 12.874, 2.458], [9.117, 3.491, 13.2]], "Se": [[12.071, 3.179, 4.305], [5.345, 8.037, 7.301], [1.807, 7.028, 5.902], [5.971, 13.859, 1.909], [9.145, 13.086, 0.544], [3.157, 8.783, 0.333], [8.603, 12.714, 7.3], [6.156, 7.174, 0.968], [11.067, 9.416, 14.215], [7.322, 2.618, 6.539], [8.398, 8.852, 9.142], [2.436, 13.421, 12.056], [12.914, 12.503, 12.298], [11.187, 6.887, 3.299], [2.268, 5.35, 1.131], [12.129, 0.211, 2.262], [0.112, 10.54, 0.136], [0.481, 7.474, 11.377], [11.888, 1.504, 12.783], [4.007, 1.626, 4.974], [2.676, 5.44, 9.332], [12.311, 10.1, 3.082], [14.312, 14.011, 7.389], [0.356, 3.527, 12.165], [0.659, 13.845, 0.299], [10.382, 9.131, 5.694], [7.541, 5.145, 12.899], [5.95, 8.978, 12.218], [14.025, 9.623, 6.667], [9.064, 14.03, 3.914], [14.311, 2.725, 1.445], [5.992, 4.229, 3.208], [11.266, 13.814, 9.871], [7.465, 7.657, 4.104], [2.282, 2.563, 13.095], [13.639, 9.416, 11.362], [11.689, 4.651, 0.716], [11.627, 9.057, 10.179], [0.696, 2.898, 6.802], [12.626, 2.869, 9.838], [1.017, 0.21, 3.905], [3.582, 1.96, 1.725], [7.67, 10.794, 3.162], [14.072, 7.436, 1.081], [14.275, 4.091, 8.692], [9.026, 5.718, 6.636], [8.102, 1.852, 11.992], [7.582, 11.079, 10.283], [8.721, 2.649, 0.865], [1.782, 10.338, 3.464], [3.947, 6.025, 12.618], [5.686, 13.805, 8.893], [6.32, 4.782, 9.535]], "Te": [[12.179, 13.897, 5.948], [5.644, 2.226, 12.687], [4.775, 3.22, 6.783], [2.301, 0.479, 9.915], [5.721, 6.071, 5.294], [4.756, 2.693, 10.133], [4.772, 6.734, 10.199], [9.596, 4.831, 2.144], [9.047, 0.252, 8.856], [5.371, 9.881, 1.882], [1.284, 7.512, 8.816], [14.213, 12.027, 9.068], [8.037, 11.191, 13.671], [11.028, 6.947, 12.225], [5.004, 11.915, 5.507], [3.97, 11.419, 11.85], [6.364, 12.856, 12.159], [14.122, 11.968, 3.609], [12.049, 10.617, 7.898], [4.035, 12.306, 2.87], [3.404, 13.423, 7.688], [9.829, 5.273, 10.337], [7.528, 2.11, 4.036], [0.003, 4.244, 4.753], [8.775, 7.131, 13.97], [13.672, 7.198, 5.521], [11.241, 2.033, 6.394], [3.036, 9.553, 5.595], [11.198, 5.822, 7.934]]}}, "run_times": ["melt and quench on a learned NEP in LAMMPS, and an anneal on PET-MAD-S 1.6, 6 runs (96 to 104 atoms): 1,000 to 1,314 s each on 4 vCPUs (AMD EPYC).", "r²SCAN+rVV10 relaxation in VASP, 6 runs (96 to 104 atoms): 714 to 2,616 s each on 16 vCPUs (AMD EPYC, Intel Xeon).", "r²SCAN response to a field in VASP, 2 runs (96 to 104 atoms): 1,118 to 1,354 s each on 16 vCPUs (Intel Xeon).", "r²SCAN+rVV10 force constants in VASP, 2 runs (96 to 104 atoms): 474 to 719 s each on 16 vCPUs (AMD EPYC, Intel Xeon).", "r²SCAN+rVV10 elastic constants in VASP, 6 runs (96 to 104 atoms): 947 to 1,743 s each on 16 vCPUs (AMD EPYC, Intel Xeon).", "HSE06 levels in VASP, 4 runs (96 to 104 atoms): 136 to 290 s each on 16 vCPUs (AMD EPYC, Intel Xeon).", "r²SCAN optical spectrum in VASP, 4 runs (96 to 104 atoms): 475 to 970 s each on 16 vCPUs (AMD EPYC, Intel Xeon).", "r²SCAN response to a field in VASP, with no result, 2 runs: 74 to 125 s each on 16 vCPUs (AMD EPYC, Intel Xeon)."]}